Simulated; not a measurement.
{"formula": "La2ScAu4Al3", "space_group": "P-4m2", "property": "optical response and colour of a metal", "method": {"name": "r²SCAN", "program": "dft", "known_error": "In our tests on 21 metals, its reflectance near 633 nm missed the measured one by 4 percentage points in the median, but by 19 to 28 in copper, TiN and AuAl₂, and in an earlier test by 38 in VN."}, "notes": ["The spectrum is that of independent particles, without local fields or spin–orbit coupling. The free electrons' damping isn't calculated, but taken as 0.1 eV. The transitions between bands are smeared by 0.1 eV, and their lifetimes, which would smooth peaks and dips, are left out.", "A reflectance is a flat surface's at normal incidence, and the colour is that of its mirror reflection in daylight. They and ε are means over polarisations. The film is free-standing and has that mean ε, and the sunlight is AM1.5G. The sphere is far smaller than the wavelength, and a value for a range is a mean over photon energy.", "r²SCAN puts the filled d bands of Au too high, so any transitions from them begin too low, in a true metal by some tenths of an eV. r²SCAN misplaces the f levels of La, so the transitions from or to them are unreliable.", "The lowest plasmon is taken as the first energy at which ε₁ rises through zero with an ε₂ under 2, or under 5 if that zero is sharp. The strongest peak of energy loss can lie far higher. Over 8 eV ε₁ often grazes zero, so the plasmon can be many eV wide, and another zero could have counted. Its energy hasn't been tested against measurement."], "values": {"unscreened_plasma_energy_of_free_electrons_eV": 3.29, "least_unscreened_plasma_energy_over_polarisations_eV": 2.21, "polarisation_of_plasmon_and_onset": "across c", "lowest_plasmon_eV": 11.91, "interband_onset_eV": null, "reflectance_percent": {"450 nm": 52, "550 nm": 55, "633 nm": 56, "650 nm": 57}, "permittivity_at_633_nm": {"ε1": -4.7, "ε2": 17}, "interband_ε2": {"0.5 eV": 77, "0.75 eV": 49, "1 eV": 25, "1.25 eV": 26, "1.5 eV": 23, "2 eV": 17, "3 eV": 8.4, "5 eV": 8.5}, "plasmonic_quality_−ε1/ε2_at_633_nm": 0.28, "colour_CIELAB": {"L*": 79, "a*": 0, "b*": 4, "C*": 4}, "sunlight_absorbed_by_an_opaque_piece_percent": 41, "daylight_through_a_10_nm_film_percent": 29, "width_of_hyperbolic_range_eV": 0.0, "absorption_of_a_small_sphere_in_water_um2_per_um3": {"400 to 700 nm": 22, "700 to 1350 nm": 6.2}, "mean_interband_ε2_from_800_to_2500_nm": 36}, "structure": {"cell": {"a": 4.535, "c": 10.557}, "sites": [["La", "2g", 0, 0.5, 0.2632], ["Sc", "1a", 0, 0, 0], ["Au", "1c", 0.5, 0.5, 0.5], ["Au", "1d", 0, 0, 0.5], ["Au", "2g", 0, 0.5, 0.8601], ["Al", "1b", 0.5, 0.5, 0], ["Al", "2g", 0, 0.5, 0.6236]], "relaxed_in": "r²SCAN", "starting_structure": "a calculated one from the Alexandria database"}, "ground_state": {"method": "r²SCAN", "program": "dft", "energy_above_hull_meV_per_atom": 42, "magnetic_order": "none"}, "notes_on_the_results": {"notes": ["The free electrons' plasma energy is 3.29 eV (3.7 across c and 2.2 along c). The plasmon is given for light polarised across c, where the crystal conducts best. That polarisation's ε₁ first rises through zero at 3.42 eV, but with an ε₂ of 7.1 that is too damped to count as a plasmon. The lowest zero that is sharp, or has little loss, is the plasmon at 11.91 eV.", "Up to 8 eV, the mean ε₂ of the transitions between bands has a local peak of 9.1 at 4.1 eV. For light polarised across c, the ε₂ of the transitions between bands is already over 1 at 0.3 eV, the lowest energy that is looked at, so no onset is given. A clear window, in which it stays under 1 just above the plasmon, is looked for only where the plasmon lies under 5 eV.", "At 633 nm, by axis, ε is −1.6 + 15i across c and −11 + 21i along c. Depending on the polarisation, it reflects 51% across c and 66% along c, a contrast of 15 points.", "Between 0.5 and 5 eV, a small sphere of it in water absorbs with its most prominent peak at 3.47 eV, where its cross-section for each volume is 44 μm² per μm³ and ε is −1.3 + 7.0i for the polarisation that absorbs most. By 5 eV that cross-section has risen further, to 58. The sphere's plasmon needs ε₁ near −3.5 and a small ε₂.", "From 3.87 eV to 4.77 eV, ε₁ is negative for one polarisation and positive for another, and that is the widest of several such stretches. But to count as hyperbolic it has to be larger in size than ε₂ in both, and no such range is 0.05 eV wide. Within that stretch it comes nearest at 4.24 eV, where ε is 1.1 + 9.3i across c and −0.96 + 7.8i along c."]}, "run_times": {"this_property": ["r²SCAN single point with independent-particle optics (10 atoms, 294 k-points, 147-point k-mesh for the optics, 152 bands, k·p interpolation between the k-points): 94 s on 4 vCPUs (AMD EPYC)."]}}